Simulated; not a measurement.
{"formula": "Sc3RuSi3", "space_group": "C2/m", "property": "electric field gradients and quadrupole couplings", "method": {"name": "r²SCAN", "program": "dft", "known_error": "In our tests on 74 crystals, 83 quadrupole couplings of various elements lay typically 10% from the measured ones, and within 25% four times in five, though small ones can be far off."}, "notes": ["The gradients are for atoms at rest. Vzz is the tensor's principal value of largest size. A coupling is the size of eQVzz/h, for the isotope's tabulated quadrupole moment Q (Stone, IAEA, INDC(NDS)-0833, 2021). A site's number counts its element's sites in the structure's order."], "caution": "Some of these results are doubtful; see the notes after them.", "values": {"sites": {"Sc1": {"Vzz_1e21_V_per_m2": -2.07, "asymmetry": 0.23, "Vzz_axis": "at 78° to its shortest bond (to Si)", "isotope": "45Sc", "quadrupole_coupling_size_MHz": 11.0, "highest_NQR_line_MHz": 2.34}, "Sc2": {"Vzz_1e21_V_per_m2": -1.17, "asymmetry": 0.94, "Vzz_axis": "at 50° to its shortest bond (to Si)", "isotope": "45Sc", "quadrupole_coupling_size_MHz": 6.21, "highest_NQR_line_MHz": 1.2}, "Sc3": {"Vzz_1e21_V_per_m2": -1.05, "asymmetry": 0.75, "Vzz_axis": "towards a neighbouring Si", "isotope": "45Sc", "quadrupole_coupling_size_MHz": 5.6, "highest_NQR_line_MHz": 1.13}, "Ru": {"Vzz_1e21_V_per_m2": -3.17, "asymmetry": 0.69, "isotope": "101Ru", "quadrupole_coupling_size_MHz": 35.2, "highest_NQR_line_MHz": 9.81}, "Si1": {"Vzz_1e21_V_per_m2": -2.84, "asymmetry": 0.77}, "Si2": {"Vzz_1e21_V_per_m2": -1.83, "asymmetry": 0.14}, "Si3": {"Vzz_1e21_V_per_m2": 2.49, "asymmetry": 0.08}}}, "structure": {"cell": {"a": 10, "b": 4.038, "c": 12.901, "beta": 110.47}, "sites": [["Sc", "4i", 0.0194, 0, 0.3744], ["Sc", "4i", 0.1011, 0, 0.9211], ["Sc", "4i", 0.2415, 0, 0.2264], ["Ru", "4i", 0.2536, 0, 0.5888], ["Si", "4i", 0.3686, 0, 0.4552], ["Si", "4i", 0.3834, 0, 0.926], ["Si", "4i", 0.4571, 0, 0.7644]], "relaxed_in": "r²SCAN", "starting_structure": "a calculated one from the Alexandria database"}, "ground_state": {"method": "r²SCAN", "program": "dft", "energy_above_hull_meV_per_atom": 9, "magnetic_order": "none"}, "notes_on_the_results": {"notes": ["At Ru, Si1, Si2 and Si3, a coarser mesh of k-points may change the gradient by up to a quarter, or by 0.04 × 10²¹ V/m² where it is small.", "Where the asymmetry is near 1, Vzz's sign and axis say little.", "The remaining notes are on the crystal's structure and ground state.", "The crystal lies 9 meV per atom above another structure of this formula, one from the Materials Project in space group Pnma."]}, "run_times": {"this_property": ["r²SCAN single point with electric field gradients, 2 runs (14 atoms): 13 s (441 k-points) and 22 s (800 k-points) on 16 vCPUs (AMD EPYC)."]}}